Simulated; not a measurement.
{"material": "amorphous Cu₅₈Mo₄₂", "nominal_atomic_percent": {"Cu": 58.0, "Mo": 42.0}, "how_its_cells_were_made": "The learned potential PET-MAD-S 1.6 cooled 6 melts of about 100 atoms (starting temperature 1700 to 2000 K) at 14 to 16 K/ps, with its pressure corrected to DFT's, to 45% of their starting temperature, and then to 300 K in a few ps. VASP, in r²SCAN at one k-point, without spin, then relaxed each glass's atoms and volume at 0 K. So fast a quench leaves more disorder than a real glass has, and the composition may really crystallise or unmix.", "caution": "Some of these results are doubtful; see the notes after them.", "cells": 6, "density": {"method": "The volume that VASP's r²SCAN gave after the learned potential's quench.", "known_error": "Against 31 measured amorphous metals it was 3% high on average, and its root-mean-square error in a change was 9%.", "g_per_cm3": 9.41}, "resistivity": {"method": "Calculated by the Kubo–Greenwood formula, in r²SCAN without spin, by our plane-wave PAW DFT code, at 500 eV on a shifted 3×3×3 mesh. The formula's delta function is broadened to a half-width of 0.1 eV at 1/e of its height. The cells' conductivities are averaged over the axes and then over the cells. The structure is VASP's relaxed one, with no thermal motion, so the temperature enters only by the Fermi function. Spin–orbit coupling, localisation beyond the cell, and a real sample's impurities, voids and surfaces are left out.", "known_error": "It narrowly missed our bar on 93 measured amorphous metals with under 40% of Mn, Fe and Co. It was about 10% low on average, and the root-mean-square error of the logarithm was 26% (32% among films), against 53% for one constant. By a split made afterwards, the 71 that are based on transition metals give 21% against 28%, with 83% of clearly different pairs in the right order, where our bar is 85%. All ten that measure over 300 µΩ cm came out at 0.4 to 0.7 of that. Only one of the 93 held nitrogen, and none was a boride or phosphide of an early transition metal.", "numerical_tests": "In tests on other cells, a 4×4×4 mesh moved seven resistivities by −2 to +7%. In PBEsol, 200 atoms moved three glasses' by about 1%, and raised a better conductor's by 19%. Our own sum on VASP's matrix elements agreed within 3% in three cells, in r²SCAN and PBEsol.", "cautions": ["Some of these results are doubtful; see the notes after them."], "at_300_k_microohm_cm": 122.0, "its_standard_error_over_the_cells": 2.0, "by_cell_microohm_cm": {"1": 127.0, "2": 118.0, "3": 120.0, "4": 117.0, "5": 124.0, "6": 127.0}, "at_other_broadenings_microohm_cm": {"0.05 eV": 129.0, "0.2 eV": 120.0, "0.4 eV": 119.0}, "notes_on_the_results": {"cautions": ["In cell 4, Bragg reflections are stronger than in most of our glasses, and such partial order can lower the resistivity.", "Among the checked alloys that were calculated at 100 to 200 µΩ cm, one constant did as well as this method (22%), so a small difference from another such alloy may not be real."]}}, "thermal_conductivity": {"method": "The electrons' part is from the same Kubo–Greenwood sums, in r²SCAN without spin, by our plane-wave PAW DFT code. The vibrations' part is by the harmonic theory of Allen and Feldman, in r²SCAN without spin, by our plane-wave PAW DFT code. That relaxed the atoms of cells 1 and 2 again, and found the force constants by perturbation theory, at 500 eV and Γ with the levels smeared by 0.2 eV. They were interpolated to 4×4×4 wavevectors, and the theory's delta function was given a standard deviation of 0.54 meV. The structure is frozen at every temperature. Anharmonicity and the long free paths of sound waves are left out.", "known_error": "It failed our check on 17 totals from laboratories, with a root-mean-square error of the logarithm of 44%, against 42% for a guess from one resistivity for all. Without one paper's three Fe–Sn films, whose values are indirect, those are 27 and 39%. By a split made afterwards, the seven non-magnetic ones, all bulk glasses of Zr or Pd, give 9 and 15%, but are too few to judge by. The electrons' part has the resistivity's error. In five non-magnetic glasses the vibrations' part was 0.4 to 0.8 of what the measured total leaves after the Wiedemann–Franz law. Only room temperature was compared.", "total_at_300_k_w_per_m_k": 6.81, "electrons_part_at_300_k_w_per_m_k": 6.0, "their_lorenz_number_v2_per_k2": 2.44e-08, "vibrations_part_at_300_k_w_per_m_k": 0.81, "total_by_temperature_w_per_m_k": {"100 K": 2.62, "150 K": 3.73, "200 K": 4.78, "250 K": 5.8, "300 K": 6.81, "400 K": 8.81, "500 K": 10.8, "600 K": 12.8}}, "thermopower": {"method": "The same Kubo–Greenwood sums, in r²SCAN without spin, by our plane-wave PAW DFT code.", "known_error": "It isn't converged in the mesh or the broadening, and halving or doubling that flipped its sign in about a third of 270 alloys. In three papers' nine glasses, eight of them based on Ca or Ga, its sign was right, and its root-mean-square error was 4 µV/K, against 6 for guessing zero. It didn't follow their changes with composition.", "at_300_k_microvolt_per_k": -0.6, "its_standard_error_over_the_cells": 0.9, "at_other_broadenings_microvolt_per_k": {"0.05 eV": -3.8, "0.2 eV": 1.3}}, "density_of_states": {"method": "Our sums over the same levels, in r²SCAN without spin, by our plane-wave PAW DFT code, each broadened by exp(−x²/s²) with s = 0.15 eV, and counting both spins.", "known_error": "It wasn't checked against measurements. A measured Sommerfeld coefficient is larger than the bare one, by the electrons' coupling to vibrations and spins.", "at_the_fermi_level_per_ev_and_atom": 0.58, "bare_sommerfeld_coefficient_mj_per_k2_and_mole_of_atoms": 1.4, "by_depth_below_the_fermi_level_per_ev_and_atom": {"0.5 eV": 0.68, "1 eV": 0.81, "1.5 eV": 1.08, "2 eV": 2.01, "2.5 eV": 2.34, "3 eV": 2.3, "3.5 eV": 2.31, "4 eV": 2.25, "4.5 eV": 1.49, "5 eV": 1.11, "5.5 eV": 0.42, "6 eV": 0.21, "6.5 eV": 0.15, "7 eV": 0.13, "7.5 eV": 0.08, "8 eV": 0.08}}, "thermodynamics": {"method": "Our harmonic sums over the modes of cells 1 and 2, in r²SCAN without spin, by our plane-wave PAW DFT code, at constant volume and with no part for electrons or spins.", "known_error": "They weren't checked against measurements. They leave out anharmonicity, expansion, the glass transition and the configurational entropy.", "heat_capacity_j_per_g_k": {"100 K": 0.206, "150 K": 0.259, "200 K": 0.284, "250 K": 0.297, "300 K": 0.305, "400 K": 0.313, "500 K": 0.316, "600 K": 0.318}, "vibrational_entropy_at_300_k_j_per_k_and_mole_of_atoms": 34.0, "zero_point_energy_mev_per_atom": 30.7}, "notes_on_the_results": {"caution": ["Some or all of this alloy's cells have partly unmixed, into domains about as wide as a cell. So the values can depend on the cell's size, and needn't be a uniform glass's."]}, "run_times": ["r²SCAN ground state and Kubo–Greenwood sums in our DFT code, 6 runs (100 atoms): 217 to 293 s each on 16 vCPUs (AMD EPYC).", "r²SCAN relaxation, perturbation theory and Allen–Feldman sums in our DFT code, 2 runs (100 atoms): 705 to 1,012 s each on 16 vCPUs (AMD EPYC)."]}